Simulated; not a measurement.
{"formula": "YRh2", "space_group": "Fd-3m", "property": "an error bar on a formation energy", "method": {"name": "BEEF-vdW's ensemble, starting from the crystal as relaxed in r²SCAN", "program": "VASP 6.6.1", "settings": {"compare": "elements"}, "run_in": "BEEF-vdW", "as_run": ["Energies in BEEF-vdW, by VASP. Each spread is one standard deviation over its ensemble of functionals, with the structures and densities held.", "The crystal was relaxed again in BEEF-vdW, without spin, as its ground state had no moments, and its volume grew by 3.3%."], "by_quantity": ["formation energy: BEEF-vdW, with its ensemble's spread"], "in_general": "The crystal, its elements and competing phases are relaxed in BEEF-vdW, a trained functional with an ensemble of variants (Wellendorff et al., 2012). Of our 124 nonmagnetic compounds, 65% had a measured enthalpy within one spread. BEEF-vdW's formation enthalpies were 0.18 eV per atom too shallow for insulators, 0.12 for carbides, nitrides and borides, and about right for intermetallics. The spread misses errors that all variants share, as in NiO. VASP gives the energies, their parts, forces and stresses, and ASE makes the ensemble's members from the parts. Our own scripts step the structures to their minima, take differences between phases, and work out the members' spread and shares."}, "notes": ["Energies in BEEF-vdW, by VASP. Each spread is one standard deviation over its ensemble of functionals, with the structures and densities held.", "It wasn't set against any competing phase."], "structure": {"origin_choice": 2, "cell": {"a": 7.499}, "sites": [["Y", "8a", 0.125, 0.125, 0.125], ["Rh", "16d", 0.5, 0.5, 0.5]], "relaxed_in": "r²SCAN", "starting_structure": "a measured one from the Crystallography Open Database"}, "values": {"formation_energy_in_BEEF-vdW_in_eV_per_atom": -0.745, "spread_of_the_formation_energy_over_BEEF-vdW's_ensemble_in_eV_per_atom": 0.093}, "notes_on_the_results": {"notes": ["The crystal was relaxed again in BEEF-vdW, without spin, as its ground state had no moments, and its volume grew by 3.3%.", "Formation energy: −0.745 eV per atom, with a spread of 0.093, from hcp Y (space group P6_3/mmc) and fcc Rh (space group Fm-3m)."], "on_the_method": {"uncertainty_of_the_calculation": {"formation energy": "0.09 eV per atom"}}}, "run_times": {"this_calculation": ["VASP, BEEF-vdW single point, 2 runs (6 atoms): 17 s (4×4×4 k-mesh, light settings) and 41 s (432 k-points) on 16 vCPUs (AMD EPYC).", "The learned potential PET-OMat, finite-difference Hessian to precondition DFT's relaxation (6 atoms): 14 s on 4 vCPUs (AMD EPYC).", "VASP, BEEF-vdW relaxation (6 atoms, 6×6×6 k-mesh, 3 steps): 91 s on 16 vCPUs (AMD EPYC).", "VASP, BEEF-vdW single point with its error ensemble, 3 runs: from 28 s (1 atom, 20×20×20 k-mesh) to 41 s (6 atoms, 432 k-points) on 16 vCPUs, summing to 1.7 min.", "Together these used 68 vCPU-minutes."]}}